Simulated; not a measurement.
{"formula": "V2Ir5Pt", "space_group": "Amm2", "property": "magnetic ground state among collinear orders", "method": {"name": "r²SCAN", "program": "dft", "known_error": "On metals of V to Ni other than oxides and halides in our tests, it told rightly whether a magnet has a net moment or is an antiferromagnet in 82 of 96, made strong magnets' net moments 14% too large on average, and gave moments to 13 of 22 that have no magnetic order. Its competing phases and elements may have used any of our builds. Put on one zero, their energies agreed within 0.13 meV per atom in nine of ten, but about one magnetic run in fifty ended in another state."}, "notes": ["The values leave out spin–orbit coupling."], "structure": {"cell": {"a": 4.337, "b": 5.456, "c": 9.394}, "sites": [["V", "2a", 0, 0, 0], ["V", "2b", 0.5, 0, 0.3268], ["Ir", "2a", 0, 0, 0.4947], ["Ir", "4d", 0, 0.2475, 0.2451], ["Ir", "4e", 0.5, 0.2492, 0.0779], ["Pt", "2b", 0.5, 0, 0.8302]], "relaxed_in": "r²SCAN", "starting_structure": "a calculated one from the Open Quantum Materials Database"}, "values": {"magnetic_order": "none", "kind_of_order_is_decided_in_this_method": true, "net_moment_μB_per_formula_unit": 0.0}, "ground_state": {"method": "r²SCAN", "program": "dft", "energy_above_hull_meV_per_atom": 25}, "notes_on_the_results": {"notes": ["No lower state came from starting with parallel or opposed spins."]}}